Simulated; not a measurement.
{"property": "capture of carriers at a defect's level", "host": "wurtzite GaN", "formula": "GaN", "space_group": "P6_3mc", "defect": "P on a site of N next to an interstitial F", "symbol": "P_N–F_i", "level": "(+3/+2)", "method": "Every value is calculated by DFT, and not measured, in our plane-wave PAW DFT code. Each is under its method's name: the screened hybrid HSE06; DD-r²SCAN, which is r²SCAN with a share of 1/ε∞ = 0.184 of unscreened exact exchange; the middle-range hybrid HISS; or plain r²SCAN, whose gap is too narrow. The cell has 156 sites, on r²SCAN's lattice, with one mean-value k-point and smooth cutoffs centred on 510 eV (HSE06 and HISS) and 570 eV (DD-r²SCAN and r²SCAN). Each charge's start came from a search of many sites, shapes and spins in r²SCAN and HSE06, on an earlier build. HSE06 relaxed those starts. To find two states that a downhill path joins, one charge's structure is then given the other charge and relaxed. Each method relaxed both states at those spins, and followed each along the line through the minima, with closed shells kept unpolarised. Lower electronic states were searched for at both minima's structures, and not at the other points. The points take a looser SCF tolerance than the default, which moved a test's energy by under 0.2 meV. Where the carrier leaves its orbital on the defect, the difference of the two curves is extended as a straight line. Levels have Kumagai and Oba's correction (Phys. Rev. B 89, 195205), and count from that method's own band edges. The ions beyond the cell are added, as a second vibration that a point charge displaces, to the relaxation energies, Huang–Rhys factors, light, barriers and cross-sections. Cross-sections follow Alkauskas, Yan and Van de Walle (Phys. Rev. B 90, 075202), on each method's anharmonic curves. All take HSE06's electron–phonon coupling with the bands within 26 meV of the edge, uncorrected for the cell's charge, and a point charge's Sommerfeld factor at HSE06's harmonic mean mass. That analysis is by our own code. There is no spin–orbit coupling, dispersion term, vibrational entropy or narrowing of the gap by vibrations.", "lab_check": {"result": "This kind missed most of the marks that were set before it was compared with measurements. Only its levels passed. The figures are HSE06's, mostly for Si, Ge and GaN, and no gate oxide or silicon nitride was checked.", "levels": "Passed in HSE06 and DD-r²SCAN, and missed in the other two. 55 of 57 were found, and missed by 0.13 eV on average (10% of the gap), and by up to 0.67. DD-r²SCAN's missed by 0.13, HISS's by 0.18 and r²SCAN's by 0.28. Differences within a host missed by 0.14 eV, which is 90% of their mean size, though those over 0.2 eV had the right sign in 93% of pairs. The only three in oxides (Ga₂O₃ and ZnO) were all about 0.4 eV too shallow (34 to 71% of their depth). HSE06's gaps of GaN and AlN are 8% too narrow, and the other hybrids' 5 to 16% too wide. Oxides' gaps may be further off.", "relaxation_energies": "Missed. 20 were too large by 0.17 eV on average (53% of the measured mean), as an offset and not a factor, and the other hybrids' were larger still. In GaN about 0.07 eV of that comes from how the measured ones are defined. Changes within a host were good to 28%, and those over 0.1 eV had the right sign in 96% of pairs. Ten phonon energies were 37% too low, largely as they leave out the ions beyond the cell.", "light": "Missed. All 16 energies were too low, by 0.45 eV on average (17%; DD-r²SCAN's missed by 12% and HISS's by 11%) and by up to 1.3 in ZnO, though changes over 0.2 eV within a host all had the right sign. Ten widths in GaN were within 11% on average, but their order was unreliable.", "cross_sections": "Missed badly. 30 of 44 got a value. The 16 that release under three times their relaxation energy were off by a median factor of 10, and by up to 10⁵. The other 14 were off by a median factor of about 6,000, and by up to 10¹⁰ or more, nearly all too low, as were all 7 at attractive centres.", "barriers": "Missed. The cross-sections' own had a value for only 11, which missed by 0.02 eV on average, or as much as their size. Of the 16 classical barriers on the curves, 8 were under 0.1 eV, and the rest were 0.12 to 2.3 eV. So a high barrier or a small cross-section here doesn't show that the real capture is slow."}, "known_error": "A random sample, of 69 levels of 25 defects, was repeated in HSE06 in a cell about twice as large, at one k-point. In gaps over 2 eV the levels moved by 0.3% of the gap on average, the relaxation energies by 1.5% of their mean and the barriers by 5% of theirs. In narrower gaps those were 1.3%, 7% and 27%, the last mostly in a few cases. Cross-sections typically moved under twofold, but at worst by over 10⁵ (in Ge). By the later, fuller set of those repeats, about one in nine distances between the minima, and one in seven Huang–Rhys factors, moved by 10% or more. Searching 26 crossings in all coordinates changed their barriers by about 20% of their mean, and lowered 5 by over 0.1 eV. In a small cell, VASP's HSE06 repeated 172 sums of the two relaxation energies to 0.3% of their mean in the wider gaps, and to 0.5% in the narrower. In one more it ended in another electronic state, and was 55% higher. A barrier that rests on an extended curve is rough. Searching 61 defects again, with three times the random moves, found a lower state at 7 of their 183 stable charges (4%).", "definitions": "Q is the mass-weighted distance along the straight line from the higher charge's minimum (x = 0) to the lower's (x = 1). A charge's relaxation energy is its energy at the other's structure above its own minimum. Its phonon energy is from the cell's curvature along Q about that minimum, and its Huang–Rhys factor counts the phonons in its relaxation. A barrier on the curves is the least classical energy at which the two states meet, with the carrier at its band's edge. Tunnelling or a crossing off the line can make a real activation energy far lower, and a repulsive centre's field adds to it. Marcus's is (released − λ)²/4λ, for the mean relaxation energy λ, where the two are within twofold. A capture is inverted if it releases more than the final charge's relaxation energy. Light's energies are vertical ones, between the level and that band's edge. They're given where they lie in the gap and both charges keep the carrier on the defect, and don't show that it glows. A width is at half height, for a Gaussian. It takes one vibration along the line for all those in the cell, and so is narrower than they would give wherever soft and stiff ones both take part. A cross-section is for direct capture by many phonons alone, into one final structure, and is the coefficient over √(3kT/m), with the density-of-states mass. It leaves out capture through excited or hydrogen-like states, other vibrations, Auger capture and light, so a real one can be far larger. The carrier is taken to be in its band, though many oxides trap holes by themselves. A host's atom between the sites, with an empty site beside it, has sometimes just swung aside by about 1 Å, with its bonds whole. A small v is a vacancy.", "notes_with_values_in_HSE06_unless_they_name_another_method": ["Some of these results are doubtful; see the notes after them."], "band_gap_eV": {"HSE06": 3.21, "DD-r²SCAN": 3.69, "HISS": 4.06, "r²SCAN": 2.36}, "level_above_valence_band_eV": {"HSE06": 0.19, "DD-r²SCAN": 0.3, "HISS": 0.41, "r²SCAN": -0.31}, "distance_between_the_minima_u½Å": {"HSE06": 2.84, "DD-r²SCAN": 2.82, "HISS": 2.0, "r²SCAN": 2.36}, "longest_move_of_an_atom_Å": {"HSE06": 0.2, "DD-r²SCAN": 0.2, "HISS": 0.13, "r²SCAN": 0.14}, "part_of_each_relaxation_energy_from_ions_beyond_the_cell_eV": 0.14, "states": [{"charge": 3, "net_spin_μB": 0, "structure_in_HSE06": "One P lies between the sites, with 1 N at 1.61 Å and 4 Ga at 2.19 to 2.70 Å. One F lies 0.63 Å from a 4-fold site of N, with 2 Ga at 1.95 Å and 1 P at 2.40 Å. Those two atoms are 2.40 Å apart. Of the host's other atoms, these have drawn together: Ga–Ga from 3.18 to 2.64 Å. Of the host's other atoms, these have drawn apart: Ga–N from 1.95 to 2.85 Å.", "relaxation_energy_eV": {"HSE06": 0.55, "DD-r²SCAN": 0.55, "HISS": 0.62, "r²SCAN": 0.46}, "phonon_energy_meV": {"HSE06": 21, "DD-r²SCAN": 21, "HISS": 32, "r²SCAN": 22}, "Huang_Rhys_factor": {"HSE06": 21.0, "DD-r²SCAN": 21.0, "HISS": 16.0, "r²SCAN": 16.0}}, {"charge": 2, "net_spin_μB": 1, "structure_in_HSE06": "One P lies between the sites, with 1 N at 1.69 Å and 4 Ga at 2.14 to 2.66 Å. One F lies 0.73 Å from a 4-fold site of N, with 2 Ga at 1.93 Å and 1 P at 2.37 Å. Those two atoms are 2.37 Å apart. Of the host's other atoms, these have drawn apart: Ga–N from 1.95 to 2.90 Å.", "relaxation_energy_eV": {"HSE06": 0.71, "DD-r²SCAN": 0.71, "HISS": 0.69, "r²SCAN": 0.62}, "phonon_energy_meV": {"HSE06": 25, "DD-r²SCAN": 25, "HISS": 34, "r²SCAN": 28}, "Huang_Rhys_factor": {"HSE06": 24.0, "DD-r²SCAN": 24.0, "HISS": 18.0, "r²SCAN": 19.0}}], "electron_capture": {"reaction": "P_N–F_i(+3) + e⁻ → P_N–F_i(+2)", "centre": "attractive", "energy_released_eV": {"HSE06": 3.02, "DD-r²SCAN": 3.39, "HISS": 3.65, "r²SCAN": 2.67}, "barrier_rests_on_an_extended_curve_in": "DD-r²SCAN and r²SCAN", "barrier_on_the_curves_eV": {"DD-r²SCAN": "over 2.5", "HISS": "over 2.5"}, "Marcus's_barrier_eV": {"HSE06": 2.27, "DD-r²SCAN": "over 2.5", "HISS": "over 2.5", "r²SCAN": 2.1}, "emitted_light_eV": {"HSE06": 2.31, "DD-r²SCAN": 2.68, "HISS": 2.97, "r²SCAN": 2.05}, "its_width_at_0_K_eV": {"HSE06": 0.39, "DD-r²SCAN": 0.39, "HISS": 0.42, "r²SCAN": 0.39}, "doubts_on_the_cross_section": "In HSE06 the capture releases over three times its relaxation energy, where one vibration gives far too little, and other routes usually take over. An attractive centre often captures much faster through its hydrogen-like states.", "direct_multiphonon_cross_section_at_300_K_cm²": {"HSE06": "under 1e-24", "DD-r²SCAN": "under 1e-24", "HISS": "under 1e-24", "r²SCAN": "under 1e-24"}, "in_HSE06": {"coupling_eV_per_u½Å": 0.0089, "coupling_taken_at": "P_N–F_i(+2)", "Sommerfeld_factor_at_300_K": 22.0}}, "hole_capture": {"reaction": "P_N–F_i(+2) + h⁺ → P_N–F_i(+3)", "centre": "repulsive", "energy_released_eV": {"HSE06": 0.19, "DD-r²SCAN": 0.3, "HISS": 0.41, "r²SCAN": -0.31}, "barrier_on_the_curves_eV": {"HSE06": 0.07, "DD-r²SCAN": 0.03, "HISS": 0.02}, "Marcus's_barrier_eV": {"HSE06": 0.07, "DD-r²SCAN": 0.04, "HISS": 0.02, "r²SCAN": 0.33}, "absorbed_light_that_frees_the_carrier_eV": {"HSE06": 0.9, "DD-r²SCAN": 1.01, "HISS": 1.09, "r²SCAN": 0.32}, "doubts_on_the_cross_section": "A point charge overstates the repulsion of so heavy or weakly screened a carrier.", "direct_multiphonon_cross_section_at_300_K_cm²": {"HSE06": 2.5e-20, "DD-r²SCAN": 1.1e-19, "HISS": 8.8e-20, "r²SCAN": "under 1e-24"}, "its_range_among_the_hybrids_in_decades": 0.6, "in_HSE06": {"coupling_eV_per_u½Å": 0.014, "coupling_taken_at": "P_N–F_i(+3)", "Sommerfeld_factor_at_300_K": 7.2e-05, "coefficient_at_300_K_cm³_per_s": 2.6e-13, "cross_section_cm²": {"150 K": 5.2e-22, "450 K": 1.5e-19}, "its_activation_energy_near_300_K_eV": 0.13}}, "agreement_between_methods": {"the_level_lies": {"in the gap's lower half": "HSE06, DD-r²SCAN and HISS", "outside the gap": "r²SCAN"}, "the_lower_barrier_on_the_curves_is": {"the hole's": "HSE06, DD-r²SCAN, HISS and r²SCAN"}, "the_electron's_capture_is": {"inverted": "HSE06, DD-r²SCAN, HISS and r²SCAN"}, "the_hole's_capture_is": {"not inverted": "HSE06, DD-r²SCAN, HISS and r²SCAN"}, "range_of_λ_among_the_hybrids_as_percent_of_its_mean": 4}, "atoms_in_HSE06": {"orbital_that_takes_the_carrier": "By Löwdin's projections at x = 0.5 and one k-point, which can make like atoms differ, it has 58% on P1 (mostly p) and 13% on N1 (mostly p), and 3% on the half of the atoms that is furthest from the defect.", "bonds_and_near_distances_that_change_most_Å_from_+3_to_+2": ["Ga3–N3 2.354 → 2.613", "N1–Ga5 2.150 → 1.993", "Ga3–Ga7 2.640 → 2.753", "N3–Ga8 2.145 → 2.058", "N1–P1 1.608 → 1.692", "Ga3–Ga6 2.688 → 2.753"], "columns": "atom | place at x = 0, in Å from the defect's middle | move to x = 1, in Å | moments at x = 0 and 1, in μB | Bader charges likewise", "nearest_atoms": ["P1 | 0.71 -0.43 -0.87 | -0.05 0.08 0.10 | 0.00 0.55 | 0.81 0.36", "F1 | -0.71 0.43 0.87 | -0.06 0.04 0.07 | 0.00 0.01 | -0.83 -0.83", "N1 | 1.71 -0.86 -2.05 | -0.06 -0.07 0.04 | 0.00 0.11 | -1.88 -1.86", "Ga1 | -2.12 -0.84 1.28 | 0.00 -0.01 0.00 | 0.00 0.01 | 1.75 1.75", "Ga2 | -0.29 2.29 1.28 | 0.00 0.02 0.00 | 0.00 0.01 | 1.75 1.75", "Ga3 | -0.84 0.41 -2.17 | -0.01 0.12 0.16 | 0.00 0.03 | 1.48 1.46", "Ga4 | 1.68 -0.88 1.23 | -0.02 -0.05 -0.02 | 0.00 0.01 | 1.60 1.57", "Ga5 | 1.43 -2.88 -1.39 | 0.02 0.08 0.00 | 0.00 0.03 | 1.67 1.69", "N2 | -0.31 2.19 -2.14 | -0.04 0.10 -0.06 | 0.00 0.02 | -1.63 -1.66", "N3 | -0.28 0.17 -4.44 | 0.02 0.01 -0.08 | 0.00 0.00 | -1.70 -1.70", "Ga6 | -0.22 2.15 -4.13 | -0.01 -0.01 -0.03 | 0.00 0.00 | 1.69 1.69", "Ga7 | -2.00 -0.85 -4.18 | 0.06 0.04 0.02 | 0.00 0.00 | 1.69 1.69", "Ga8 | -0.24 0.17 -6.59 | 0.01 0.00 0.01 | 0.00 0.00 | 1.68 1.68"]}, "curves_in_HSE06": {"columns": "x | Q in u½Å | the cell's energy in eV above its own minimum, of P_N–F_i(+3) | of P_N–F_i(+2). Brackets mark a point that the curve leaves out, as one charge's electrons are changing their state there or before it, and a dash one that wasn't obtained.", "points": ["-2.17 | -6.15 | 2.649 | (5.327)", "-1.66 | -4.72 | 1.434 | 3.791", "-1.14 | -3.23 | 0.625 | 2.464", "-0.58 | -1.64 | 0.152 | 1.370", "0.00 | 0.00 | 0.000 | 0.564", "0.25 | 0.71 | 0.026 | 0.322", "0.50 | 1.42 | 0.103 | 0.145", "0.75 | 2.13 | 0.230 | 0.037", "1.00 | 2.84 | 0.406 | 0.000", "1.49 | 4.22 | 0.904 | 0.150", "1.97 | 5.59 | 1.626 | 0.616", "2.44 | 6.93 | 2.587 | 1.418", "2.92 | 8.27 | (3.867) | 2.621"]}, "host_crystal": {"primitive_cell_Å": ["3.1839 0.0000 0.0000", "-1.5920 2.7574 0.0000", "0.0000 0.0000 5.1846"], "supercell_matrix": [[3, -1, 1], [-2, -3, 2], [1, -2, -2]], "nearest_image_Å": 12.6, "means_over_directions_in_r²SCAN": {"optical_permittivity": 5.43, "static_permittivity": 9.95, "mean_longitudinal_optical_phonon_meV": 91}, "masses_of_one_band_and_valley_in_HSE06": {"electron": {"density_of_states": 0.2, "harmonic_mean": 0.2}, "hole": {"density_of_states": 1.4, "harmonic_mean": 0.51}}}, "notes_on_the_results": {"notes_with_values_in_HSE06_unless_they_name_another_method": ["This P_N–F_i(+3) lies 1.02 eV above the lowest that was found at that charge, and so is metastable. The level between the two charges' lowest states is at 1.21 eV from the valence band's edge.", "In P_N–F_i(+3), P has left its site.", "In P_N–F_i(+3) an atom has taken another's site.", "In P_N–F_i(+2), P has left its site.", "P_N–F_i(+2) is never the lowest charge (a negative U), by at least 0.25 eV: +3 and +1 are equal at 0.96 eV from the valence band's edge.", "In r²SCAN the level lies outside the gap, so one of the two charges would give up its carrier to a band."]}, "run_times": ["HSE06 relaxation and search for lower electronic states in our DFT code, 4 runs (157 atoms): 23 to 50 s each on one H100.", "HSE06 in our DFT code: both charges' relaxations, the points of both curves, and the searches for lower electronic states (157 atoms): 244 s on one H100.", "HSE06 relaxation of the perfect supercell, and band edges in the primitive cell, in our DFT code (156 atoms): 16 s on one H200.", "HSE06 electron–phonon couplings with the band edges in our DFT code (157 atoms): 134 s on one H100.", "DD-r²SCAN in our DFT code: both charges' relaxations, the points of both curves, and the searches for lower electronic states (157 atoms): 351 s on one H100.", "DD-r²SCAN relaxation of the perfect supercell, and band edges in the primitive cell, in our DFT code (156 atoms): 23 s on one H200.", "HISS in our DFT code: both charges' relaxations, the points of both curves, and the searches for lower electronic states (157 atoms): 396 s on one H100.", "HISS relaxation of the perfect supercell, and band edges in the primitive cell, in our DFT code (156 atoms): 27 s on one H200.", "r²SCAN in our DFT code: both charges' relaxations, the points of both curves, and the searches for lower electronic states (157 atoms): 1,222 s on 32 vCPUs (Intel Xeon 6975P-C).", "r²SCAN relaxation of the perfect supercell, and band edges in the primitive cell, in our DFT code (156 atoms): 24 s on 32 vCPUs (AMD EPYC)."]}